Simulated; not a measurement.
{"formula": "AgAsF6", "space_group": "P-31c", "property": "Bader charges", "method": {"name": "r²SCAN, with Bader's analysis of the density", "program": "our DFT code", "known_error": "In our tests on over 100 crystals, our DFT code's and VASP's mean charges of an element differed by 0.01 e in the median, and by about 0.3 e at most, in perchlorates, where our DFT code's match a calculation with all the electrons."}, "notes": ["A Bader charge is not an oxidation state: in a salt it's usually smaller, and in an alloy it also counts how the atoms share the space.", "Our own script averages the atoms' charges, and gives any maximum of the density on a bond between two like atoms of a non-metal or metalloid to those atoms.", "The remaining notes are on the crystal's structure and ground state.", "r²SCAN puts Cu's and Ag's filled d levels too high, so such a compound's gap is typically 1 to 2 eV too narrow, and can close."], "structure": {"cell": {"a": 5.153, "c": 9.784}, "sites": [["Ag", "2c", "1/3", "2/3", 0.25], ["As", "2b", 0, 0, 0], ["F", "12i", 0.0349, 0.2918, 0.603]], "relaxed_in": "r²SCAN", "starting_structure": "a calculated one from the Alexandria database"}, "values": {"mean_charges_e": {"Ag": 0.88, "As": 3.26, "F": -0.69}, "mean_basin_volumes_Å3": {"Ag": 20.4, "As": 5.1, "F": 14.3}}, "ground_state": {"method": "r²SCAN", "program": "our DFT code", "energy_above_hull_meV_per_atom": 0, "magnetic_order": "none"}, "run_times": {"this_property": ["Our DFT code, r²SCAN single point with Bader charges (16 atoms, 196 k-points): 21 s on 4 vCPUs (AMD EPYC)."]}}